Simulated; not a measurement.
{"material": "amorphous Dy₁O₀.₉₁N₀.₃₉ on 4H-SiC", "family": "amorphous insulators on GaN and silicon carbide", "design": {"channel": "4H-SiC", "host": "Dy", "guest": null, "share": 0.4, "nitrogen": 0.3}, "what": "one periodic stack of partly crystallised Dy₁O₀.₉₁N₀.₃₉ and 4H-SiC(0001), with two interfaces", "formula": "Dy41C120H24N19O45Si120", "method": "Quenched from the melt with the learned potential PET-MAD, and partly relaxed in r²SCAN (our DFT code) with the channel's inner planes held. The barriers use this stack's line-up, HSE06 edges for the channel, and dielectric-dependent PBE0 edges for the vibrating glass. The channel is two mirrored halves, whose backs are capped with hydrogen and face each other across a gap.", "check_against_measurements": {"summary": "Barriers for holes were compared with 18 photoemission values from three groups, mostly of simple oxides on GaN. A change of insulator within one group's values was 0.63 eV off, against 1.03 eV for predicting no change, but among the metal oxides alone it was hardly better than predicting no change. Barriers for electrons failed the same check (1.6 eV off, no better than no change), and oxynitrides, the interface's own dipole and the other properties are unchecked.", "properties": {"barrier for holes": {"bar": "missed, with an error in a change of 0.63 eV, where 0.5 was allowed and predicting no change gives 1.03", "least_change_taken_as_resolved": "0.65 eV"}}, "failed": {"barrier for electrons": "an error in a change of 1.63 eV, against a bar of 0.50 and 1.60 for predicting no change"}}, "known_limit": "Against 12 measured cases on GaN and SiC, ten of this method's conduction edges were within about 0.8 eV, as often high as low. MgO's was about 3 eV too low, and that of an oxide of Al and Ti 1.5 eV too high. So a change in the barrier for electrons between insulators was no better than predicting none. Where our DFT code holds a lanthanide's 4f shell in the core, it uses pslibrary's PAW files with an added f projector. That projector was set by agreement with VASP, so a repeat in VASP isn't wholly independent.", "caveats": ["The learned potential treated Dy as Y. DFT has Dy with its 4f shell in the core, so the edges leave out any 4f levels.", "By our own rule, a cell is partly crystallised if its cations' strongest Bragg peak is over half a perfect crystal's. Glassy ones have 0.15 to 0.4 of it, and some lie between.", "The hybrid's gaps of these glasses can miss those of real films by about 2 eV either way. Silica's is 9.9 eV against a measured 8.9 (Afanas'ev and Stesmans, 2000), and MgO's barriers on GaN are 2.3 eV for holes and 0.1 for electrons, against a measured 1.2 and 2.8 (Supardan and colleagues, 2019)."], "quench_ps": 13.8, "partly_crystallised": true, "strongest_bragg_peak_of_the_cations": 0.53, "barriers_ev": {"electrons": 0.223, "holes": -0.136}, "r2scan_gap_at_one_k_point_ev": 0.984, "largest_force_left_ev_angstrom": 0.096, "structure_from_learned_potential": {"lattice_angstrom": [[9.228, 5.328, 0.0], [-9.228, 5.328, 0.0], [0.0, 0.0, 47.097]], "sites_fractional": [["Si", 0.9936, 0.497, 0.5868], ["Si", 0.1675, 0.838, 0.5737], ["Si", 0.0042, 0.0042, 0.5817], ["Si", 0.1711, 0.3341, 0.5851], ["Si", 0.3373, 0.6652, 0.585], ["Si", 0.333, 0.1729, 0.5808], ["Si", 0.521, 0.5055, 0.5852], ["Si", 0.6645, 0.8316, 0.5819], ["Si", 0.495, 0.9915, 0.5847], ["Si", 0.6639, 0.3276, 0.5819], ["Si", 0.8481, 0.6755, 0.5834], ["Si", 0.8336, 0.1656, 0.575], ["C", 0.1662, 0.6659, 0.5712], ["C", 0.337, 0.0049, 0.5682], ["C", 0.166, 0.1704, 0.5682], ["C", 0.3395, 0.4999, 0.5715], ["C", 0.4975, 0.83, 0.5689], ["C", 0.5031, 0.3341, 0.5682], ["C", 0.6773, 0.6726, 0.5689], ["C", 0.8343, 0.9991, 0.5684], ["C", 0.664, 0.1608, 0.5688], ["C", 0.8328, 0.4984, 0.5698], ["C", 0.0031, 0.8404, 0.5664], ["C", 0.0032, 0.3356, 0.5706], ["Si", 0.1663, 0.6656, 0.5288], ["Si", 0.3346, 0.0014, 0.5278], ["Si", 0.1668, 0.1681, 0.5284], ["Si", 0.3355, 0.5001, 0.5301], ["Si", 0.4989, 0.8318, 0.529], ["Si", 0.5008, 0.3348, 0.5286], ["Si", 0.6678, 0.6667, 0.5291], ["Si", 0.8332, 0.9991, 0.5278], ["Si", 0.6655, 0.1653, 0.5281], ["Si", 0.8328, 0.4998, 0.5294], ["Si", 0.9996, 0.8344, 0.5271], ["Si", 0.0012, 0.3347, 0.5287], ["C", 0.1667, 0.5, 0.5152], ["C", 0.3333, 0.8333, 0.5152], ["C", 0.1667, 1.0, 0.5152], ["C", 0.3333, 0.3333, 0.5152], ["C", 0.5, 0.6667, 0.5152], ["C", 0.5, 0.1667, 0.5152], ["C", 0.6667, 0.5, 0.5152], ["C", 0.8333, 0.8333, 0.5152], ["C", 0.6667, 1.0, 0.5152], ["C", 0.8333, 0.3333, 0.5152], ["C", 0.0, 0.6667, 0.5152], ["C", 0.0, 0.1667, 0.5152], ["Si", 0.1667, 0.5, 0.4749], ["Si", 0.3333, 0.8333, 0.4749], ["Si", 0.1667, 1.0, 0.4749], ["Si", 0.3333, 0.3333, 0.4749], ["Si", 0.5, 0.6667, 0.4749], ["Si", 0.5, 0.1667, 0.4749], ["Si", 0.6667, 0.5, 0.4749], ["Si", 0.8333, 0.8333, 0.4749], ["Si", 0.6667, 1.0, 0.4749], ["Si", 0.8333, 0.3333, 0.4749], ["Si", 0.0, 0.6667, 0.4749], ["Si", 0.0, 0.1667, 0.4749], ["C", 0.1667, 0.6667, 0.4616], ["C", 0.3333, 0.0, 0.4616], ["C", 0.1667, 0.1667, 0.4616], ["C", 0.3333, 0.5, 0.4616], ["C", 0.5, 0.8333, 0.4616], ["C", 0.5, 0.3333, 0.4616], ["C", 0.6667, 0.6667, 0.4616], ["C", 0.8333, 0.0, 0.4616], ["C", 0.6667, 0.1667, 0.4616], ["C", 0.8333, 0.5, 0.4616], ["C", 0.0, 0.8333, 0.4616], ["C", 0.0, 0.3333, 0.4616], ["Si", 0.1667, 0.6667, 0.4215], ["Si", 0.3333, 0.0, 0.4215], ["Si", 0.1667, 0.1667, 0.4215], ["Si", 0.3333, 0.5, 0.4215], ["Si", 0.5, 0.8333, 0.4215], ["Si", 0.5, 0.3333, 0.4215], ["Si", 0.6667, 0.6667, 0.4215], ["Si", 0.8333, 0.0, 0.4215], ["Si", 0.6667, 0.1667, 0.4215], ["Si", 0.8333, 0.5, 0.4215], ["Si", 0.0, 0.8333, 0.4215], ["Si", 0.0, 0.3333, 0.4215], ["C", 1.0, 0.5, 0.4082], ["C", 0.1667, 0.8333, 0.4082], ["C", 0.0, 0.0, 0.4082], ["C", 0.1667, 0.3333, 0.4082], ["C", 0.3333, 0.6667, 0.4082], ["C", 0.3333, 0.1667, 0.4082], ["C", 0.5, 0.5, 0.4082], ["C", 0.6667, 0.8333, 0.4082], ["C", 0.5, 1.0, 0.4082], ["C", 0.6667, 0.3333, 0.4082], ["C", 0.8333, 0.6667, 0.4082], ["C", 0.8333, 0.1667, 0.4082], ["Si", 1.0, 0.5, 0.368], ["Si", 0.1667, 0.8333, 0.368], ["Si", 0.0, 0.0, 0.368], ["Si", 0.1667, 0.3333, 0.368], ["Si", 0.3333, 0.6667, 0.368], ["Si", 0.3333, 0.1667, 0.368], ["Si", 0.5, 0.5, 0.368], ["Si", 0.6667, 0.8333, 0.368], ["Si", 0.5, 1.0, 0.368], ["Si", 0.6667, 0.3333, 0.368], ["Si", 0.8333, 0.6667, 0.368], ["Si", 0.8333, 0.1667, 0.368], ["C", 0.1667, 0.6667, 0.3546], ["C", 0.3333, 0.0, 0.3546], ["C", 0.1667, 0.1667, 0.3546], ["C", 0.3333, 0.5, 0.3546], ["C", 0.5, 0.8333, 0.3546], ["C", 0.5, 0.3333, 0.3546], ["C", 0.6667, 0.6667, 0.3546], ["C", 0.8333, 0.0, 0.3546], ["C", 0.6667, 0.1667, 0.3546], ["C", 0.8333, 0.5, 0.3546], ["C", 0.0, 0.8333, 0.3546], ["C", 0.0, 0.3333, 0.3546], ["H", 0.1667, 0.6667, 0.3319], ["H", 0.3333, 0.0, 0.3319], ["H", 0.1667, 0.1667, 0.3319], ["H", 0.3333, 0.5, 0.3319], ["H", 0.5, 0.8333, 0.3319], ["H", 0.5, 0.3333, 0.3319], ["H", 0.6667, 0.6667, 0.3319], ["H", 0.8333, 0.0, 0.3319], ["H", 0.6667, 0.1667, 0.3319], ["H", 0.8333, 0.5, 0.3319], ["H", 0.0, 0.8333, 0.3319], ["H", 0.0, 0.3333, 0.3319], ["Si", 0.9964, 0.4996, 0.999], ["Si", 0.1705, 0.8378, 0.9998], ["Si", 0.0001, 0.0022, 0.0046], ["Si", 0.1617, 0.3344, 0.9973], ["Si", 0.3344, 0.668, 0.0072], ["Si", 0.3319, 0.1693, 0.9996], ["Si", 0.5049, 0.5017, 0.9996], ["Si", 0.666, 0.8347, 0.998], ["Si", 0.4992, 0.0058, 0.9991], ["Si", 0.667, 0.334, 0.9977], ["Si", 0.8332, 0.6709, 0.9992], ["Si", 0.8353, 0.1662, 0.9962], ["C", 0.1657, 0.6674, 0.013], ["C", 0.3331, 0.0033, 0.0136], ["C", 0.1673, 0.1717, 0.0137], ["C", 0.3343, 0.4998, 0.0126], ["C", 0.5, 0.8373, 0.0131], ["C", 0.5004, 0.3338, 0.013], ["C", 0.6672, 0.6693, 0.0132], ["C", 0.8311, 0.0002, 0.0134], ["C", 0.6688, 0.1682, 0.0121], ["C", 0.8324, 0.5028, 0.0125], ["C", 0.0023, 0.8341, 0.0136], ["C", 0.9982, 0.3347, 0.0126], ["Si", 0.1658, 0.6665, 0.054], ["Si", 0.3336, 0.0013, 0.0533], ["Si", 0.1664, 0.1675, 0.0536], ["Si", 0.3333, 0.499, 0.0537], ["Si", 0.501, 0.8349, 0.0539], ["Si", 0.5008, 0.3333, 0.053], ["Si", 0.6672, 0.6671, 0.0531], ["Si", 0.833, 0.0004, 0.0534], ["Si", 0.6677, 0.1676, 0.0524], ["Si", 0.8323, 0.4996, 0.0528], ["Si", 0.0002, 0.8335, 0.0538], ["Si", 0.9987, 0.3327, 0.0525], ["C", 0.1667, 0.5, 0.0667], ["C", 0.3333, 0.8333, 0.0667], ["C", 0.1667, 1.0, 0.0667], ["C", 0.3333, 0.3333, 0.0667], ["C", 0.5, 0.6667, 0.0667], ["C", 0.5, 0.1667, 0.0667], ["C", 0.6667, 0.5, 0.0667], ["C", 0.8333, 0.8333, 0.0667], ["C", 0.6667, 1.0, 0.0667], ["C", 0.8333, 0.3333, 0.0667], ["C", 0.0, 0.6667, 0.0667], ["C", 0.0, 0.1667, 0.0667], ["Si", 0.1667, 0.5, 0.1069], ["Si", 0.3333, 0.8333, 0.1069], ["Si", 0.1667, 1.0, 0.1069], ["Si", 0.3333, 0.3333, 0.1069], ["Si", 0.5, 0.6667, 0.1069], ["Si", 0.5, 0.1667, 0.1069], ["Si", 0.6667, 0.5, 0.1069], ["Si", 0.8333, 0.8333, 0.1069], ["Si", 0.6667, 1.0, 0.1069], ["Si", 0.8333, 0.3333, 0.1069], ["Si", 0.0, 0.6667, 0.1069], ["Si", 0.0, 0.1667, 0.1069], ["C", 0.1667, 0.6667, 0.1203], ["C", 0.3333, 0.0, 0.1203], ["C", 0.1667, 0.1667, 0.1203], ["C", 0.3333, 0.5, 0.1203], ["C", 0.5, 0.8333, 0.1203], ["C", 0.5, 0.3333, 0.1203], ["C", 0.6667, 0.6667, 0.1203], ["C", 0.8333, 0.0, 0.1203], ["C", 0.6667, 0.1667, 0.1203], ["C", 0.8333, 0.5, 0.1203], ["C", 0.0, 0.8333, 0.1203], ["C", 0.0, 0.3333, 0.1203], ["Si", 0.1667, 0.6667, 0.1604], ["Si", 0.3333, 0.0, 0.1604], ["Si", 0.1667, 0.1667, 0.1604], ["Si", 0.3333, 0.5, 0.1604], ["Si", 0.5, 0.8333, 0.1604], ["Si", 0.5, 0.3333, 0.1604], ["Si", 0.6667, 0.6667, 0.1604], ["Si", 0.8333, 0.0, 0.1604], ["Si", 0.6667, 0.1667, 0.1604], ["Si", 0.8333, 0.5, 0.1604], ["Si", 0.0, 0.8333, 0.1604], ["Si", 0.0, 0.3333, 0.1604], ["C", 1.0, 0.5, 0.1736], ["C", 0.1667, 0.8333, 0.1736], ["C", 0.0, 0.0, 0.1736], ["C", 0.1667, 0.3333, 0.1736], ["C", 0.3333, 0.6667, 0.1736], ["C", 0.3333, 0.1667, 0.1736], ["C", 0.5, 0.5, 0.1736], ["C", 0.6667, 0.8333, 0.1736], ["C", 0.5, 1.0, 0.1736], ["C", 0.6667, 0.3333, 0.1736], ["C", 0.8333, 0.6667, 0.1736], ["C", 0.8333, 0.1667, 0.1736], ["Si", 1.0, 0.5, 0.2138], ["Si", 0.1667, 0.8333, 0.2138], ["Si", 0.0, 0.0, 0.2138], ["Si", 0.1667, 0.3333, 0.2138], ["Si", 0.3333, 0.6667, 0.2138], ["Si", 0.3333, 0.1667, 0.2138], ["Si", 0.5, 0.5, 0.2138], ["Si", 0.6667, 0.8333, 0.2138], ["Si", 0.5, 1.0, 0.2138], ["Si", 0.6667, 0.3333, 0.2138], ["Si", 0.8333, 0.6667, 0.2138], ["Si", 0.8333, 0.1667, 0.2138], ["C", 0.1667, 0.6667, 0.2272], ["C", 0.3333, 0.0, 0.2272], ["C", 0.1667, 0.1667, 0.2272], ["C", 0.3333, 0.5, 0.2272], ["C", 0.5, 0.8333, 0.2272], ["C", 0.5, 0.3333, 0.2272], ["C", 0.6667, 0.6667, 0.2272], ["C", 0.8333, 0.0, 0.2272], ["C", 0.6667, 0.1667, 0.2272], ["C", 0.8333, 0.5, 0.2272], ["C", 0.0, 0.8333, 0.2272], ["C", 0.0, 0.3333, 0.2272], ["H", 0.1667, 0.6667, 0.25], ["H", 0.3333, 0.0, 0.25], ["H", 0.1667, 0.1667, 0.25], ["H", 0.3333, 0.5, 0.25], ["H", 0.5, 0.8333, 0.25], ["H", 0.5, 0.3333, 0.25], ["H", 0.6667, 0.6667, 0.25], ["H", 0.8333, 0.0, 0.25], ["H", 0.6667, 0.1667, 0.25], ["H", 0.8333, 0.5, 0.25], ["H", 0.0, 0.8333, 0.25], ["H", 0.0, 0.3333, 0.25], ["O", 0.1125, 0.0426, 0.6977], ["O", 0.6422, 0.0147, 0.8474], ["O", 0.3788, 0.3085, 0.6701], ["N", 0.4068, 0.2207, 0.9042], ["N", 0.9046, 0.7518, 0.7906], ["O", 0.19, 0.0435, 0.7887], ["O", 0.6665, 0.3359, 0.9634], ["N", 0.8324, 0.05, 0.6612], ["Dy", 0.114, 0.8397, 0.8216], ["Dy", 0.1897, 0.1388, 0.8786], ["O", 0.4388, 0.5051, 0.7343], ["Dy", 0.2542, 0.9422, 0.6992], ["Dy", 0.2851, 0.2837, 0.7135], ["N", 0.0803, 0.9215, 0.913], ["O", 0.0003, 0.0036, 0.616], ["Dy", 0.6511, 0.6527, 0.7097], ["Dy", 0.897, 0.4703, 0.869], ["O", 0.7836, 0.1539, 0.7334], ["Dy", 0.338, 0.3547, 0.9354], ["O", 0.9728, 0.485, 0.757], ["O", 0.0815, 0.5606, 0.9059], ["Dy", 0.4182, 0.1341, 0.7768], ["O", 0.4097, 0.1654, 0.7307], ["O", 0.7932, 0.588, 0.9093], ["Dy", 0.9573, 0.3115, 0.6532], ["Dy", 0.9447, 0.597, 0.7047], ["N", 0.8179, 0.3797, 0.6799], ["Dy", 0.0115, 0.9229, 0.7552], ["O", 0.112, 0.2974, 0.6827], ["Dy", 0.7763, 0.4994, 0.641], ["Dy", 0.1054, 0.1629, 0.8124], ["O", 0.6517, 0.3608, 0.8678], ["Dy", 0.8211, 0.8254, 0.6433], ["O", 0.5595, 0.7414, 0.7906], ["O", 0.2025, 0.4177, 0.7864], ["Dy", 0.005, 0.6868, 0.9345], ["O", 0.321, 0.1684, 0.9653], ["Dy", 0.6529, 0.2331, 0.7104], ["Dy", 0.6543, 0.6775, 0.9344], ["O", 0.0642, 0.2057, 0.9057], ["Dy", 0.1653, 0.7416, 0.6359], ["O", 0.3281, 0.661, 0.6201], ["O", 0.741, 0.5224, 0.7315], ["Dy", 0.8872, 0.7985, 0.8788], ["O", 0.3591, 0.6794, 0.8522], ["Dy", 0.3184, 0.0092, 0.933], ["Dy", 0.4528, 0.8594, 0.8207], ["Dy", 0.9265, 0.0849, 0.704], ["O", 0.212, 0.7116, 0.8047], ["O", 0.0, 0.5138, 0.9645], ["Dy", 0.9995, 0.3499, 0.934], ["N", 0.5646, 0.5178, 0.6201], ["O", 0.5098, 0.5007, 0.9651], ["O", 0.5076, 0.0489, 0.6833], ["O", 0.3551, 0.9946, 0.8351], ["O", 0.8411, 0.6887, 0.9648], ["O", 0.9907, 0.6932, 0.855], ["Dy", 0.3987, 0.512, 0.6456], ["O", 0.1667, 0.3283, 0.6204], ["N", 0.659, 0.8396, 0.9629], ["N", 0.4762, 0.9795, 0.62], ["O", 0.1532, 0.709, 0.6802], ["Dy", 0.6506, 0.3481, 0.9182], ["Dy", 0.4416, 0.5025, 0.7797], ["O", 0.7873, 0.9134, 0.9082], ["Dy", 0.5161, 0.1043, 0.8692], ["O", 0.5558, 0.3771, 0.7854], ["N", 0.99, 0.4941, 0.6228], ["O", 0.7879, 0.868, 0.7299], ["Dy", 0.5876, 0.92, 0.6541], ["Dy", 0.1571, 0.1393, 0.6496], ["Dy", 0.1866, 0.6744, 0.7606], ["O", 0.0894, 0.1894, 0.7422], ["N", 0.9061, 0.7072, 0.6177], ["Dy", 0.1929, 0.485, 0.8314], ["Dy", 0.509, 0.4738, 0.8659], ["O", 0.4914, 0.9756, 0.7766], ["Dy", 0.781, 0.8331, 0.8155], ["O", 0.2299, 0.9708, 0.6534], ["N", 0.4514, 0.5568, 0.9069], ["Dy", 0.7982, 0.5256, 0.7749], ["Dy", 0.9689, 0.0248, 0.9379], ["O", 0.6642, 0.8411, 0.6162], ["O", 0.488, 0.0056, 0.9649], ["N", 0.8736, 0.0528, 0.7876], ["Dy", 0.6464, 0.0022, 0.9342], ["O", 0.3226, 0.1803, 0.6147], ["N", 0.9673, 0.339, 0.844], ["Dy", 0.8591, 0.128, 0.8673], ["O", 0.6887, 0.6837, 0.8511], ["O", 0.7769, 0.2371, 0.9026], ["Dy", 0.678, 0.9507, 0.7606], ["N", 0.2849, 0.3302, 0.843], ["Dy", 0.9768, 0.2759, 0.7644], ["Dy", 0.4633, 0.1506, 0.6437], ["O", 0.1718, 0.834, 0.9655], ["N", 0.9922, 0.9956, 0.847], ["O", 0.6535, 0.3004, 0.6162], ["N", 0.4429, 0.9319, 0.905], ["O", 0.5549, 0.706, 0.6727], ["N", 0.1622, 0.3366, 0.962], ["Dy", 0.3369, 0.689, 0.8967], ["N", 0.8449, 0.1583, 0.9606], ["O", 0.8172, 0.6702, 0.6779], ["N", 0.1163, 0.7995, 0.7367]]}, "structure_after_r2scan": {"lattice_angstrom": [[9.228, 5.328, 0.0], [-9.228, 5.328, 0.0], [0.0, 0.0, 47.097]], "sites_fractional": [["Si", 0.9909, 0.4929, 0.5868], ["Si", 0.1664, 0.8361, 0.5739], ["Si", 0.0023, 0.0019, 0.5818], ["Si", 0.1704, 0.3319, 0.5851], ["Si", 0.336, 0.6644, 0.5851], ["Si", 0.3318, 0.1702, 0.5809], ["Si", 0.5194, 0.5034, 0.5853], ["Si", 0.663, 0.8296, 0.5817], ["Si", 0.4959, 0.9911, 0.5844], ["Si", 0.6622, 0.3258, 0.5816], ["Si", 0.847, 0.673, 0.5835], ["Si", 0.8325, 0.1643, 0.5751], ["C", 0.1647, 0.6639, 0.5713], ["C", 0.3356, 0.0023, 0.5683], ["C", 0.1651, 0.1681, 0.5683], ["C", 0.3384, 0.4991, 0.5715], ["C", 0.4969, 0.8287, 0.5688], ["C", 0.5012, 0.332, 0.5681], ["C", 0.6758, 0.6707, 0.5689], ["C", 0.8328, 0.9976, 0.5684], ["C", 0.6638, 0.1603, 0.5684], ["C", 0.8314, 0.4964, 0.5697], ["C", 0.0022, 0.8384, 0.5665], ["C", 0.0026, 0.3336, 0.5705], ["Si", 0.166, 0.6656, 0.5288], ["Si", 0.3342, 0.0008, 0.5279], ["Si", 0.1666, 0.1677, 0.5286], ["Si", 0.3356, 0.4998, 0.5303], ["Si", 0.4988, 0.8315, 0.5291], ["Si", 0.5004, 0.3344, 0.5287], ["Si", 0.6677, 0.6664, 0.5292], ["Si", 0.8331, 0.9991, 0.5279], ["Si", 0.6655, 0.1651, 0.528], ["Si", 0.8323, 0.4993, 0.5295], ["Si", 0.9996, 0.8345, 0.5272], ["Si", 0.0008, 0.3339, 0.5288], ["C", 0.1667, 0.5, 0.5152], ["C", 0.3333, 0.8333, 0.5152], ["C", 0.1667, 1.0, 0.5152], ["C", 0.3333, 0.3333, 0.5152], ["C", 0.5, 0.6667, 0.5152], ["C", 0.5, 0.1667, 0.5152], ["C", 0.6667, 0.5, 0.5152], ["C", 0.8333, 0.8333, 0.5152], ["C", 0.6667, 1.0, 0.5152], ["C", 0.8333, 0.3333, 0.5152], ["C", 0.0, 0.6667, 0.5152], ["C", 0.0, 0.1667, 0.5152], ["Si", 0.1667, 0.5, 0.4749], ["Si", 0.3333, 0.8333, 0.4749], ["Si", 0.1667, 1.0, 0.4749], ["Si", 0.3333, 0.3333, 0.4749], ["Si", 0.5, 0.6667, 0.4749], ["Si", 0.5, 0.1667, 0.4749], ["Si", 0.6667, 0.5, 0.4749], ["Si", 0.8333, 0.8333, 0.4749], ["Si", 0.6667, 1.0, 0.4749], ["Si", 0.8333, 0.3333, 0.4749], ["Si", 0.0, 0.6667, 0.4749], ["Si", 0.0, 0.1667, 0.4749], ["C", 0.1667, 0.6667, 0.4616], ["C", 0.3333, 0.0, 0.4616], ["C", 0.1667, 0.1667, 0.4616], ["C", 0.3333, 0.5, 0.4616], ["C", 0.5, 0.8333, 0.4616], ["C", 0.5, 0.3333, 0.4616], ["C", 0.6667, 0.6667, 0.4616], ["C", 0.8333, 0.0, 0.4616], ["C", 0.6667, 0.1667, 0.4616], ["C", 0.8333, 0.5, 0.4616], ["C", 0.0, 0.8333, 0.4616], ["C", 0.0, 0.3333, 0.4616], ["Si", 0.1667, 0.6667, 0.4215], ["Si", 0.3333, 0.0, 0.4215], ["Si", 0.1667, 0.1667, 0.4215], ["Si", 0.3333, 0.5, 0.4215], ["Si", 0.5, 0.8333, 0.4215], ["Si", 0.5, 0.3333, 0.4215], ["Si", 0.6667, 0.6667, 0.4215], ["Si", 0.8333, 0.0, 0.4215], ["Si", 0.6667, 0.1667, 0.4215], ["Si", 0.8333, 0.5, 0.4215], ["Si", 0.0, 0.8333, 0.4215], ["Si", 0.0, 0.3333, 0.4215], ["C", 1.0, 0.5, 0.4082], ["C", 0.1667, 0.8333, 0.4082], ["C", 0.0, 0.0, 0.4082], ["C", 0.1667, 0.3333, 0.4082], ["C", 0.3333, 0.6667, 0.4082], ["C", 0.3333, 0.1667, 0.4082], ["C", 0.5, 0.5, 0.4082], ["C", 0.6667, 0.8333, 0.4082], ["C", 0.5, 1.0, 0.4082], ["C", 0.6667, 0.3333, 0.4082], ["C", 0.8333, 0.6667, 0.4082], ["C", 0.8333, 0.1667, 0.4082], ["Si", 1.0, 0.5, 0.368], ["Si", 0.1667, 0.8333, 0.368], ["Si", 0.0, 0.0, 0.368], ["Si", 0.1667, 0.3333, 0.368], ["Si", 0.3333, 0.6667, 0.368], ["Si", 0.3333, 0.1667, 0.368], ["Si", 0.5, 0.5, 0.368], ["Si", 0.6667, 0.8333, 0.368], ["Si", 0.5, 1.0, 0.368], ["Si", 0.6667, 0.3333, 0.368], ["Si", 0.8333, 0.6667, 0.368], ["Si", 0.8333, 0.1667, 0.368], ["C", 0.1667, 0.6667, 0.3546], ["C", 0.3333, 0.0, 0.3546], ["C", 0.1667, 0.1667, 0.3546], ["C", 0.3333, 0.5, 0.3546], ["C", 0.5, 0.8333, 0.3546], ["C", 0.5, 0.3333, 0.3546], ["C", 0.6667, 0.6667, 0.3546], ["C", 0.8333, 0.0, 0.3546], ["C", 0.6667, 0.1667, 0.3546], ["C", 0.8333, 0.5, 0.3546], ["C", 0.0, 0.8333, 0.3546], ["C", 0.0, 0.3333, 0.3546], ["H", 0.1667, 0.6667, 0.3319], ["H", 0.3333, 0.0, 0.3319], ["H", 0.1667, 0.1667, 0.3319], ["H", 0.3333, 0.5, 0.3319], ["H", 0.5, 0.8333, 0.3319], ["H", 0.5, 0.3333, 0.3319], ["H", 0.6667, 0.6667, 0.3319], ["H", 0.8333, 0.0, 0.3319], ["H", 0.6667, 0.1667, 0.3319], ["H", 0.8333, 0.5, 0.3319], ["H", 0.0, 0.8333, 0.3319], ["H", 0.0, 0.3333, 0.3319], ["Si", 0.9954, 0.4981, 0.9989], ["Si", 0.1704, 0.8357, 0.9997], ["Si", 0.9992, 0.0013, 0.0087], ["Si", 0.1619, 0.3369, 0.9973], ["Si", 0.3337, 0.6669, 0.0068], ["Si", 0.3313, 0.1667, 0.9994], ["Si", 0.5028, 0.4994, 0.9997], ["Si", 0.6635, 0.8311, 0.9976], ["Si", 0.4985, 0.0044, 0.999], ["Si", 0.6659, 0.3329, 0.9975], ["Si", 0.8314, 0.6693, 0.999], ["Si", 0.8346, 0.1656, 0.996], ["C", 0.1649, 0.6659, 0.013], ["C", 0.3324, 0.0015, 0.0134], ["C", 0.1661, 0.1704, 0.0132], ["C", 0.334, 0.4993, 0.0129], ["C", 0.4997, 0.8363, 0.0129], ["C", 0.4989, 0.332, 0.0128], ["C", 0.666, 0.6675, 0.0131], ["C", 0.8302, 0.9982, 0.0131], ["C", 0.6681, 0.1673, 0.0119], ["C", 0.8316, 0.5021, 0.0123], ["C", 0.0015, 0.8335, 0.0134], ["C", 0.9972, 0.3336, 0.0126], ["Si", 0.1661, 0.6662, 0.0538], ["Si", 0.3339, 0.0009, 0.0532], ["Si", 0.1669, 0.1681, 0.0539], ["Si", 0.3332, 0.4995, 0.0536], ["Si", 0.5004, 0.8341, 0.0536], ["Si", 0.5007, 0.3328, 0.0528], ["Si", 0.6665, 0.6662, 0.0529], ["Si", 0.832, 0.9997, 0.0537], ["Si", 0.6675, 0.1677, 0.0521], ["Si", 0.8318, 0.4991, 0.0525], ["Si", 0.0002, 0.8327, 0.0541], ["Si", 0.9984, 0.3329, 0.0524], ["C", 0.1667, 0.5, 0.0667], ["C", 0.3333, 0.8333, 0.0667], ["C", 0.1667, 1.0, 0.0667], ["C", 0.3333, 0.3333, 0.0667], ["C", 0.5, 0.6667, 0.0667], ["C", 0.5, 0.1667, 0.0667], ["C", 0.6667, 0.5, 0.0667], ["C", 0.8333, 0.8333, 0.0667], ["C", 0.6667, 1.0, 0.0667], ["C", 0.8333, 0.3333, 0.0667], ["C", 0.0, 0.6667, 0.0667], ["C", 0.0, 0.1667, 0.0667], ["Si", 0.1667, 0.5, 0.1069], ["Si", 0.3333, 0.8333, 0.1069], ["Si", 0.1667, 1.0, 0.1069], ["Si", 0.3333, 0.3333, 0.1069], ["Si", 0.5, 0.6667, 0.1069], ["Si", 0.5, 0.1667, 0.1069], ["Si", 0.6667, 0.5, 0.1069], ["Si", 0.8333, 0.8333, 0.1069], ["Si", 0.6667, 1.0, 0.1069], ["Si", 0.8333, 0.3333, 0.1069], ["Si", 0.0, 0.6667, 0.1069], ["Si", 0.0, 0.1667, 0.1069], ["C", 0.1667, 0.6667, 0.1203], ["C", 0.3333, 0.0, 0.1203], ["C", 0.1667, 0.1667, 0.1203], ["C", 0.3333, 0.5, 0.1203], ["C", 0.5, 0.8333, 0.1203], ["C", 0.5, 0.3333, 0.1203], ["C", 0.6667, 0.6667, 0.1203], ["C", 0.8333, 0.0, 0.1203], ["C", 0.6667, 0.1667, 0.1203], ["C", 0.8333, 0.5, 0.1203], ["C", 0.0, 0.8333, 0.1203], ["C", 0.0, 0.3333, 0.1203], ["Si", 0.1667, 0.6667, 0.1604], ["Si", 0.3333, 0.0, 0.1604], ["Si", 0.1667, 0.1667, 0.1604], ["Si", 0.3333, 0.5, 0.1604], ["Si", 0.5, 0.8333, 0.1604], ["Si", 0.5, 0.3333, 0.1604], ["Si", 0.6667, 0.6667, 0.1604], ["Si", 0.8333, 0.0, 0.1604], ["Si", 0.6667, 0.1667, 0.1604], ["Si", 0.8333, 0.5, 0.1604], ["Si", 0.0, 0.8333, 0.1604], ["Si", 0.0, 0.3333, 0.1604], ["C", 1.0, 0.5, 0.1736], ["C", 0.1667, 0.8333, 0.1736], ["C", 0.0, 0.0, 0.1736], ["C", 0.1667, 0.3333, 0.1736], ["C", 0.3333, 0.6667, 0.1736], ["C", 0.3333, 0.1667, 0.1736], ["C", 0.5, 0.5, 0.1736], ["C", 0.6667, 0.8333, 0.1736], ["C", 0.5, 1.0, 0.1736], ["C", 0.6667, 0.3333, 0.1736], ["C", 0.8333, 0.6667, 0.1736], ["C", 0.8333, 0.1667, 0.1736], ["Si", 1.0, 0.5, 0.2138], ["Si", 0.1667, 0.8333, 0.2138], ["Si", 0.0, 0.0, 0.2138], ["Si", 0.1667, 0.3333, 0.2138], ["Si", 0.3333, 0.6667, 0.2138], ["Si", 0.3333, 0.1667, 0.2138], ["Si", 0.5, 0.5, 0.2138], ["Si", 0.6667, 0.8333, 0.2138], ["Si", 0.5, 1.0, 0.2138], ["Si", 0.6667, 0.3333, 0.2138], ["Si", 0.8333, 0.6667, 0.2138], ["Si", 0.8333, 0.1667, 0.2138], ["C", 0.1667, 0.6667, 0.2272], ["C", 0.3333, 0.0, 0.2272], ["C", 0.1667, 0.1667, 0.2272], ["C", 0.3333, 0.5, 0.2272], ["C", 0.5, 0.8333, 0.2272], ["C", 0.5, 0.3333, 0.2272], ["C", 0.6667, 0.6667, 0.2272], ["C", 0.8333, 0.0, 0.2272], ["C", 0.6667, 0.1667, 0.2272], ["C", 0.8333, 0.5, 0.2272], ["C", 0.0, 0.8333, 0.2272], ["C", 0.0, 0.3333, 0.2272], ["H", 0.1667, 0.6667, 0.25], ["H", 0.3333, 0.0, 0.25], ["H", 0.1667, 0.1667, 0.25], ["H", 0.3333, 0.5, 0.25], ["H", 0.5, 0.8333, 0.25], ["H", 0.5, 0.3333, 0.25], ["H", 0.6667, 0.6667, 0.25], ["H", 0.8333, 0.0, 0.25], ["H", 0.6667, 0.1667, 0.25], ["H", 0.8333, 0.5, 0.25], ["H", 0.0, 0.8333, 0.25], ["H", 0.0, 0.3333, 0.25], ["O", 0.1058, 0.0332, 0.6962], ["O", 0.6329, 0.0055, 0.8472], ["O", 0.3734, 0.3025, 0.6699], ["N", 0.3994, 0.2112, 0.9036], ["N", 0.8933, 0.7378, 0.7902], ["O", 0.1786, 0.0296, 0.7884], ["O", 0.664, 0.3339, 0.9632], ["N", 0.8222, 0.0454, 0.6611], ["Dy", 0.1065, 0.8261, 0.8211], ["Dy", 0.1811, 0.1313, 0.8792], ["O", 0.4272, 0.4962, 0.734], ["Dy", 0.2449, 0.9325, 0.6991], ["Dy", 0.2777, 0.2739, 0.7132], ["N", 0.0724, 0.912, 0.913], ["O", 0.9949, 0.9988, 0.6161], ["Dy", 0.6405, 0.6436, 0.7097], ["Dy", 0.893, 0.4593, 0.8695], ["O", 0.7774, 0.1411, 0.7332], ["Dy", 0.3351, 0.3488, 0.9358], ["O", 0.956, 0.4682, 0.7573], ["O", 0.0758, 0.5523, 0.9057], ["Dy", 0.4076, 0.1226, 0.7765], ["O", 0.3973, 0.1509, 0.73], ["O", 0.787, 0.5767, 0.9098], ["Dy", 0.9485, 0.3023, 0.6542], ["Dy", 0.93, 0.5853, 0.7048], ["N", 0.8042, 0.3669, 0.68], ["Dy", 0.0009, 0.9081, 0.7555], ["O", 0.104, 0.2861, 0.6824], ["Dy", 0.7712, 0.493, 0.641], ["Dy", 0.0973, 0.1488, 0.813], ["O", 0.6468, 0.3498, 0.8679], ["Dy", 0.8144, 0.8175, 0.6433], ["O", 0.5532, 0.7314, 0.7903], ["O", 0.1917, 0.4026, 0.7866], ["Dy", 0.0007, 0.6788, 0.9344], ["O", 0.3164, 0.1629, 0.9652], ["Dy", 0.6439, 0.2162, 0.7108], ["Dy", 0.649, 0.6691, 0.9342], ["O", 0.0569, 0.1926, 0.9072], ["Dy", 0.1569, 0.7317, 0.6363], ["O", 0.3256, 0.6592, 0.6202], ["O", 0.7308, 0.5177, 0.7316], ["Dy", 0.8795, 0.7847, 0.8784], ["O", 0.3482, 0.6702, 0.8516], ["Dy", 0.3126, 0.0019, 0.9326], ["Dy", 0.4455, 0.85, 0.8201], ["Dy", 0.9189, 0.073, 0.704], ["O", 0.2064, 0.7047, 0.8032], ["O", 0.9971, 0.5086, 0.9645], ["Dy", 0.9977, 0.3427, 0.9344], ["N", 0.5618, 0.5139, 0.6202], ["O", 0.5071, 0.4971, 0.9651], ["O", 0.4991, 0.0356, 0.6834], ["O", 0.3471, 0.9832, 0.8342], ["O", 0.8422, 0.6917, 0.9647], ["O", 0.9833, 0.6804, 0.8546], ["Dy", 0.3927, 0.5039, 0.6455], ["O", 0.1671, 0.3252, 0.6202], ["N", 0.6593, 0.8362, 0.9623], ["N", 0.4807, 0.9818, 0.6196], ["O", 0.138, 0.6962, 0.6797], ["Dy", 0.6462, 0.3359, 0.9177], ["Dy", 0.4306, 0.4927, 0.7793], ["O", 0.7814, 0.9034, 0.9073], ["Dy", 0.5053, 0.0931, 0.8686], ["O", 0.5418, 0.365, 0.7841], ["N", 0.9831, 0.4857, 0.6226], ["O", 0.7795, 0.857, 0.7294], ["Dy", 0.5795, 0.9102, 0.6539], ["Dy", 0.1547, 0.1331, 0.6494], ["Dy", 0.17, 0.6546, 0.7599], ["O", 0.0812, 0.1783, 0.7412], ["N", 0.9045, 0.7034, 0.6178], ["Dy", 0.1875, 0.4694, 0.8321], ["Dy", 0.5019, 0.46, 0.8666], ["O", 0.493, 0.9755, 0.7767], ["Dy", 0.7723, 0.8187, 0.8156], ["O", 0.2282, 0.9632, 0.6529], ["N", 0.4465, 0.5496, 0.9067], ["Dy", 0.7837, 0.5114, 0.7746], ["Dy", 0.9553, 0.0078, 0.9373], ["O", 0.6613, 0.8351, 0.616], ["O", 0.4867, 0.0029, 0.9647], ["N", 0.8661, 0.0411, 0.7877], ["Dy", 0.6411, 0.9966, 0.9342], ["O", 0.3214, 0.1737, 0.6148], ["N", 0.964, 0.3264, 0.8457], ["Dy", 0.8471, 0.1138, 0.8674], ["O", 0.6804, 0.6695, 0.8512], ["O", 0.7717, 0.2258, 0.9027], ["Dy", 0.671, 0.939, 0.761], ["N", 0.2773, 0.3178, 0.8433], ["Dy", 0.9679, 0.2607, 0.7647], ["Dy", 0.4627, 0.1458, 0.6442], ["O", 0.1681, 0.8285, 0.9655], ["N", 0.9824, 0.9818, 0.847], ["O", 0.65, 0.2973, 0.6158], ["N", 0.4358, 0.9229, 0.9046], ["O", 0.5477, 0.6971, 0.672], ["N", 0.1654, 0.343, 0.9622], ["Dy", 0.3309, 0.6808, 0.896], ["N", 0.843, 0.1521, 0.9606], ["O", 0.8067, 0.6601, 0.678], ["N", 0.1051, 0.7857, 0.7362]]}, "definitions": "The barrier for holes is the channel's valence edge less the insulator's, and that for electrons is the insulator's conduction edge less the channel's. By our own rule, the glass's valence edge passes over one filled level for every 20 anions, which in oxides usually puts it 0.2 to 0.7 eV under the highest, and with nitrogen can put it further. Its conduction edge passes over up to as many empty levels that are spread over fewer than ten atoms.", "run_times": ["r²SCAN and HSE06 on the channel's crystal in our DFT code (8 atoms): 8 s on 16 vCPUs (Intel Xeon).", "melt, quench and vibrations of the glass with PET-MAD, 6 runs (99 atoms): 1,450 to 2,124 s each on 4 vCPUs (AMD EPYC).", "r²SCAN relaxation of the glass in our DFT code, 6 runs (99 atoms): 302 to 860 s each on 16 vCPUs (Intel Xeon).", "levels of the glass in our DFT code, once with HSE06 and twice with dielectric-dependent PBE0, 6 runs (99 atoms): 347 to 723 s each on 16 vCPUs (Intel Xeon).", "melt and quench of the insulator on the channel with PET-MAD, 10 runs (273 atoms): 664 to 1,235 s each on 16 vCPUs (AMD EPYC, Intel Xeon).", "r²SCAN relaxation of the stack in our DFT code, 10 runs (369 atoms): 326 to 943 s each on 16 vCPUs (Intel Xeon)."]}